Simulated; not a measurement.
{"formula": "In2TeO6", "space_group": "P321", "property": "surface energy and band edges", "of": {"face": "(1 1 -2 0)", "terminations": ["2 In, with 2 O at 0.17 Å beneath it as cut", "In, with 4 O at 0.40 Å beneath it as cut"]}, "method": {"name": "r²SCAN on a slab, with HSE06 for the band edges that are marked so", "program": "dft", "known_error": "In our tests on ten faces, ionisation energies were on average 0.4 eV off in HSE06 and 0.8 in r²SCAN, and up to 1.1 and 1.7 too low (MgO), and seven faces' affinities 0.3 and 0.4 eV off on average, and up to 0.9 and 1.2; the surface energy is untested."}, "notes": ["The band edges are the crystal's own, and leave out the face's states in the gap, which either side may hold.", "The cut breaks 16.0 In–O (2.11 to 2.23 Å) bonds per nm², for the two new faces together.", "The slab's two sides differ, so its energy and stress are their means, and any pair of numbers is in the order of the terminations.", "The slab is bare and stoichiometric. A learned potential (PET-OMat) chose its cut and starting positions, from which r²SCAN relaxed it, with its middle held. A reconstruction may have been missed.", "The values leave out spin–orbit coupling.", "The remaining notes are on the crystal's structure and ground state.", "The gap of an oxide of Zn, Cd, In or tetravalent Sn in r²SCAN is often half the real one."], "caution": "Some of these results are doubtful; see the notes after them.", "structure": {"cell": {"a": 8.923, "c": 4.845}, "sites": [["In", "3e", 0.3698, 0, 0], ["In", "3f", 0.7065, 0, 0.5], ["Te", "1a", 0, 0, 0], ["Te", "2d", "1/3", "2/3", 0.4913], ["O", "6g", 0.0864, 0.2059, 0.2194], ["O", "6g", 0.1285, 0.5887, 0.2677], ["O", "6g", 0.2206, 0.46, 0.7148]], "relaxed_in": "r²SCAN", "starting_structure": "a calculated one from the Materials Project", "slab": {"atoms": 135, "thickness_A": 22.3, "surface_cell": {"a": 4.85, "b": 15.46, "gamma": 90.0}}}, "values": {"mean_surface_energy_J_per_m2": 1.32, "ionisation_energy_eV": [7.41, 6.95], "electron_affinity_eV": [5.36, 4.9], "ionisation_energy_hse06_eV": [8.21, 7.72], "electron_affinity_hse06_eV": [5.12, 4.63], "filled_surface_states_above_valence_top_eV": 0.43, "mean_tensile_surface_stress_averaged_over_directions_N_per_m": -0.8, "outer_atoms_move_out_from_slab_middle_A": [{"In": -0.55}, {"In": -0.31}]}, "ground_state": {"method": "r²SCAN", "program": "dft", "energy_above_hull_meV_per_atom": 0, "magnetic_order": "none"}, "notes_on_the_results": {"notes": ["The surface stress isn't converged with thickness: a thinner slab gives -1.0 N/m.", "The remaining notes are on the crystal's structure and ground state.", "An estimate puts this formula's other structure higher. It rests on a stored DFT result in the DFT code's r²SCAN+rVV10, shifted by a fit to the scale of the DFT code's r²SCAN. Only the shift depends on a structure that a learned potential relaxed."]}, "run_times": {"this_property": ["The learned potential PET-OMat, first guess at the structure, which DFT may not use (27 atoms): 11 s on 4 vCPUs (AMD EPYC).", "The learned potential PET-OMat, screening and relaxations of candidate slabs, 6 runs: from 1.8 min (at most 128 atoms, 1 face) to 7.3 min (at most 200 atoms, 5 faces) on 16 vCPUs, summing to 25 min.", "r²SCAN single point, 11 runs: from 17 s (81 atoms, 3 k-points, cell with vacuum) to 12 min (162 atoms, 36 k-points, cell with vacuum) on 16 vCPUs (AMD EPYC), summing to 22 min.", "r²SCAN single point, 4 runs (27 atoms): from 19 s (45 k-points) to 84 s (120 k-points) on 4 vCPUs (AMD EPYC), summing to 2.9 min.", "r²SCAN single point, 2 runs: 4 s (81 atoms, 10 k-points, cell with vacuum) and 8 s (27 atoms, 720 k-points) on one H100 GPU.", "r²SCAN single point (27 atoms, 60 k-points): 29 s on 4 vCPUs (Intel Xeon Platinum 8375C).", "r²SCAN relaxation in a fixed cell, 3 runs (8 k-points, cell with vacuum): from 31 s (54 atoms, 5 steps) to 1.7 min (135 atoms, 6 steps) on 16 vCPUs (AMD EPYC), summing to 3.2 min.", "r²SCAN single point with band energies, 2 runs (bands at 22 k-points, cell with vacuum): 1.8 min (81 atoms, 24 k-points) and 2.9 min (135 atoms, 10 k-points) on 16 vCPUs (AMD EPYC).", "r²SCAN single point with band energies (27 atoms, 36 k-points, bands at 1 k-point): 17 s on 4 vCPUs (AMD EPYC).", "HSE06 single point with band energies (27 atoms, 36 k-points, bands at 1 k-point): 87 s on 16 vCPUs (Intel Xeon).", "HSE06 single point, 2 runs (cell with vacuum): 1.9 min (81 atoms, 3 k-points) and 1.9 min (54 atoms, 8 k-points) on 16 vCPUs (AMD EPYC).", "r²SCAN relaxation in a fixed cell (81 atoms, 8 k-points, cell with vacuum, 5 steps): 51 s on 16 vCPUs (AMD EPYC).", "Together these used 17 vCPU-hours and 11 s of an H100.", "These runs were for 4 cuts of its faces together."]}}